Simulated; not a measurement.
{"formula": "CdSe", "space_group": "P6_3mc", "property": "core-level binding energy in X-ray photoemission", "of": {"line": "Cd 3d5/2"}, "method": {"name": "HSE06 without the valence electrons' spin–orbit coupling, with a core electron taken out of one atom in a supercell of 48 atoms, and the valence electrons relaxed (ΔSCF)", "program": "dft", "known_error": "In our tests without moments, this calculation in HSE06 put 15 measured lines of elements past Ti too low by 0.4 to 2.8 eV, so only differences between one element's crystals should be set against measurements."}, "notes": ["The hole leaves the supercell charged. The DFT code adds 0.29 eV for its periodic images, with the electrons' permittivity of 6.3 to 6.4 that it gives in r²SCAN.", "Counted from the valence band's top, an energy tells as much of that top as of the atom's charge, and a spectrum that is counted from the Fermi level would lie higher.", "The energies are the calculation's own, with no measured line to set their scale. In the supercell, the DFT code's search for a lower state of the electrons was off. Satellites, vibrations and surfaces are left out."], "caution": "The crystal's structure or ground state is in some doubt; see the notes after the results.", "values": {"binding_energy_from_the_valence_band_top_eV": 401.7, "counted_from": "the valence band's top"}, "structure": {"cell": {"a": 4.317, "c": 7.042}, "sites": [["Cd", "2b", "1/3", "2/3", 0], ["Se", "2b", "1/3", "2/3", 0.3757]], "relaxed_in": "r²SCAN+rVV10", "starting_structure": "a measured one from the Crystallography Open Database"}, "ground_state": {"method": "r²SCAN+rVV10", "program": "dft", "energy_above_hull_meV_per_atom": 0, "magnetic_order": "none"}, "notes_on_the_results": {"notes": ["The same calculation in plain r²SCAN gives 404.27 eV. Part of that difference is the core's own, and alike in all of the element's crystals.", "The remaining notes are on the crystal's structure and ground state.", "At its size, the gap in r²SCAN+rVV10 is typically 20 to 40% too narrow, by our tests, and can be under half the real one."]}, "run_times": {"this_property": ["HSE06 single point (4 atoms, 144 k-points): 9 s on 16 vCPUs (AMD EPYC).", "r²SCAN DFPT permittivity and Born charges with their ground state (4 atoms, 320 k-points, 700-point k-mesh for the density and further k-points of its own for the field's response): 62 s on 4 vCPUs (AMD EPYC).", "pydefect, image-charge correction: 1 s on 4 vCPUs (AMD EPYC).", "HSE06 ΔSCF core-level binding energy from a ground state and a spin-polarised core-hole run (48 atoms, 9 k-points): 62 min on 32 vCPUs (AMD EPYC).", "r²SCAN+rVV10 single point (4 atoms, 108 k-points): 10 s on 4 vCPUs (AMD EPYC).", "r²SCAN single point (4 atoms, 108 k-points): 8 s on 4 vCPUs (AMD EPYC).", "r²SCAN ΔSCF core-level binding energy from a ground state and a spin-polarised core-hole run (48 atoms, 9 k-points): 2.5 min on 16 vCPUs (AMD EPYC).", "Together these used 34 vCPU-hours."]}}